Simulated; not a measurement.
{"formula": "EuAuIn2", "space_group": "Cmcm", "property": "electric field gradients and quadrupole couplings", "method": {"name": "r²SCAN", "program": "dft", "known_error": "These runs use the DFT code's usual PAW data, as the ground state did."}, "notes": ["The gradients are for atoms at rest. Vzz is the tensor's principal value of largest size. A coupling is the size of eQVzz/h, for the isotope's tabulated quadrupole moment Q (Stone, IAEA, INDC(NDS)-0833, 2021).", "Spin–orbit coupling is left out, which can move the gradients at and beside Eu, Au and In. In our tests it moved some heavy elements' by next to nothing, and Bi's in Bi₂Se₃ by over half.", "We haven't compared a gradient at Eu with measurement, so the known error doesn't cover it.", "The gradients are those of the magnetic state, whose order, uneven filling of the orbitals or slight distortion can give a site a gradient or an asymmetry that the structure's symmetry forbids. Where it makes a site's atoms differ, the largest is given. An NQR line leaves out the hyperfine field of that order, which would split it.", "The remaining notes are on the crystal's structure and ground state.", "r²SCAN puts Eu's filled 4f levels too high, which narrows the gap of a compound of divalent Eu or closes it, and its volume can be 5% too small.", "r²SCAN can choose the wrong magnetic order in a metal."], "caution": "Some of these results are doubtful; see the notes after them.", "structure": {"cell": {"a": 4.683, "b": 11.093, "c": 7.542}, "sites": [["Eu", "4c", 0, 0.077, 0.25], ["Au", "4c", 0, 0.7903, 0.25], ["In", "8f", 0, 0.3647, 0.0516]], "relaxed_in": "r²SCAN", "starting_structure": "a measured one from the Crystallography Open Database"}, "values": {"sites": {"Eu": {"Vzz_1e21_V_per_m2": 8.82, "asymmetry": 0.59, "isotope": "151Eu", "quadrupole_coupling_size_MHz": 193, "highest_NQR_line_MHz": 54.5}, "Au": {"Vzz_1e21_V_per_m2": -5.16, "asymmetry": 0.93, "Vzz_axis": "along a", "isotope": "197Au", "quadrupole_coupling_size_MHz": 68.3, "highest_NQR_line_MHz": 38.7}, "In": {"Vzz_1e21_V_per_m2": 5.61, "asymmetry": 0.59, "isotope": "115In", "quadrupole_coupling_size_MHz": 105, "highest_NQR_line_MHz": 16.9}}}, "ground_state": {"method": "r²SCAN", "program": "dft", "energy_above_hull_meV_per_atom": 0, "magnetic_order": "ferromagnetic", "kind_of_order_is_decided_in_this_method": false}, "notes_on_the_results": {"notes": ["By Löwdin's projections in the DFT code, Au's d orbitals hold 9.58 electrons, and dxy + dx²−y² − (dxz + dyz)/2 − dz² is 0.00, with z along the axis of Vzz. These counts move charge from anions to cations, so they compare only between sites with like neighbours, and to about 0.03 electron. A positive imbalance makes Vzz more positive, but uneven p orbitals, which aren't counted, often outweigh it.", "The gradient at Au is less sure than the known error says. Those of linear gold(I) were 11 to 38% too small, and those of square-planar gold(III) up to 1.9 mm/s off, most of all where the measured one is near zero.", "At Eu and In, a coarser mesh of k-points may change the gradient by up to a quarter, or by 0.04 × 10²¹ V/m² where it is small.", "Where the asymmetry is near 1, Vzz's sign and axis say little.", "The remaining notes are on the crystal's structure and ground state.", "The magnetic order is undecided, since the lowest states are too close to rank with confidence.", "Spin–orbit coupling takes the ground state's density of states at the Fermi level from 0.47 to 0.79 per eV per atom. So large a change may come from a sharp peak, and is then unreliable."]}, "run_times": {"this_property": ["r²SCAN single point with electric field gradients (8 atoms, 2,160 k-points, spin-polarised): 2.1 min on 16 vCPUs (Intel Xeon).", "r²SCAN single point with electric field gradients on a coarser k-mesh as a check, 3 runs (8 atoms, 960 k-points, spin-polarised): 55 s to 1.9 min each on 16 vCPUs (Intel Xeon), summing to 4.0 min.", "r²SCAN search for the lowest filling of the orbitals with electric field gradients on a coarser k-mesh as a check (8 atoms, 960 k-points, spin-polarised): 67 s on 16 vCPUs (Intel Xeon).", "r²SCAN single point (8 atoms, 540 k-points, spin-polarised): 42 s on 16 vCPUs (AMD EPYC).", "Together these used 2.1 vCPU-hours."]}}